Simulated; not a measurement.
{"formula": "IrPd2Zn3Ga3", "space_group": "P-62m", "property": "plasma frequency and Fermi velocity", "method": {"name": "r²SCAN", "program": "The DFT code and BoltzTraP2 26.3.1", "known_error": "In our tests on 28 metals, its plasma frequencies missed the measured ones by 13% in the median and were mostly too high, most of all in the magnets Fe and FeSn, at 1.7 and 2.6 times the measured."}, "notes": ["BoltzTraP2 interpolated the bands from 814 irreducible k-points. The sums over the Fermi surface are at 300 K, without spin–orbit coupling. The plasma frequency is Drude's, unscreened. All electrons are taken to have one mean free path λ, which isn't calculated. Correlations that make electrons heavier are left out."], "structure": {"cell": {"a": 7.127, "c": 3.03}, "sites": [["Ir", "1a", 0, 0, 0], ["Pd", "2d", "1/3", "2/3", 0.5], ["Zn", "3f", 0.3826, 0, 0], ["Ga", "3g", 0.7136, 0, 0.5]], "relaxed_in": "r²SCAN", "starting_structure": "a calculated one from the Alexandria database"}, "values": {"plasma_frequency_eV": 4.77, "rms_fermi_velocity_1e5_m_per_s": 6.74, "resistivity_times_mean_free_path_1e-16_ohm_m2": 16.0, "lowest_plasma_frequency_eV": 4.13, "highest_plasma_frequency_eV": 5.06, "resistivity_times_mean_free_path_along_best_axis_1e-16_ohm_m2": 15.2, "resistivity_times_mean_free_path_along_worst_axis_1e-16_ohm_m2": 17.8}, "ground_state": {"method": "r²SCAN", "program": "dft", "energy_above_hull_meV_per_atom": 96, "magnetic_order": "none"}, "notes_on_the_results": {"notes": ["The plasma frequency is 5.06 eV in the ab plane and 4.13 along c, with a root mean square of 4.77. On their own k-mesh, these sums have 0.28 states per eV and atom at the Fermi level.", "The resistivity times λ is 15.2 × 10⁻¹⁶ Ω m² in the ab plane and 17.8 along c, with a harmonic mean of 16.0."]}, "run_times": {"this_property": ["r²SCAN single point with band energies, 2 runs (9 atoms, 468 k-points): 20 s (bands at 64 k-points) and 32 s (bands at 144 k-points) on 4 vCPUs (AMD EPYC).", "r²SCAN single point with band energies, 5 runs (9 atoms, 468 k-points): from 16 s (bands at 320 k-points) to 33 s (bands at 336 k-points) on 16 vCPUs, summing to 2.1 min.", "BoltzTraP2, band interpolation and Boltzmann transport, 4 runs (9 atoms, 5 bands): from 9 s (64 irreducible k-points) to 11 s (814 irreducible k-points) on 4 vCPUs (AMD EPYC), summing to 38 s.", "Together these used 40 vCPU-minutes."]}}